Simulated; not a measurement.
{"formula": "CsTmMnBr6", "space_group": "P312", "property": "refractive index and optical absorption", "method": {"name": "r²SCAN+U+rVV10 by independent particles, moved to HSE06's gap, without excitons, local fields, phonons or spin–orbit coupling", "program": "our DFT code", "known_error": "We have no test on magnets or with 4f electrons held in the core, and in our tests on 54 other crystals with direct gaps over 1.2 eV, it missed the refractive index measured below the gap by 3% on average."}, "notes": ["In a magnet one shift for all transitions is crude, and those within an ion's own shell, which colour many such crystals, are missing. The 4f electrons of Tm are held in the core, so every transition from or to them is missing, and the real crystal can absorb light below these onsets.", "The onsets share the error of HSE06's gap. We have no test on such salts of divalent manganese, and in our tests on ten ionic halides without moments, to which it gave 4 to 6 eV, HSE06 was 1.1 to 2.6 eV narrower than the measured band gap.", "The remaining notes are on the crystal's structure and ground state.", "Tm is calculated as trivalent, with its 4f electrons held in the core, so their moment and levels are left out. Its PAW file is pslibrary's, regenerated with an added f projector that was set by agreement with VASP.", "Tm's empty 4f level may really lie below the conduction band, and narrow the gap.", "In our tests on five chlorides and bromides, the gap in r²SCAN with a U was up to 1.5 eV too narrow.", "r²SCAN+U+rVV10 can choose the wrong magnetic order, or give one to a crystal that really has none."], "caution": "The crystal's structure or ground state is in some doubt; see the notes after the results.", "structure": {"cell": {"a": 6.991, "c": 8.095}, "sites": [["Cs", "1a", 0, 0, 0], ["Tm", "1d", "1/3", "2/3", 0.5], ["Mn", "1f", "2/3", "1/3", 0.5], ["Br", "6l", 0.3696, 0.0057, 0.3057]], "relaxed_in": "r²SCAN+U+rVV10 (U = 1.7 eV on Mn)", "starting_structure": "a calculated one from the Alexandria database"}, "values": {"refractive_index_at_long_wavelengths": 1.74, "electronic_permittivity": 3.03, "refractive_index_at_589_nm": 1.77, "refractive_index_at_589_nm_by_polarisation": {"across c": 1.78, "along c": 1.77}, "birefringence_at_long_wavelengths": 0.009, "birefringence_at_589_nm": 0.011, "abbe_number": 31, "onset_of_direct_absorption_at_1_per_μm_eV": 5.16, "onset_above_band_gap_eV": 0.22, "onset_of_direct_absorption_at_10_per_μm_eV": 5.71, "direct_absorption_at_589_nm_per_μm": 0, "efficiency_of_an_ideal_solar_cell_0.5_μm_thick_by_direct_absorption_percent": 0.0}, "ground_state": {"method": "r²SCAN+U+rVV10", "program": "our DFT code", "energy_above_hull_meV_per_atom": 41, "magnetic_order_without_4f_moments": "ferromagnetic", "kind_of_order_is_decided_in_this_method": false}, "notes_on_the_results": {"notes": ["Every transition is moved up by 0.72 eV, which makes the least direct gap 4.95 eV, as in HSE06. That is also its band gap, to within 0.02 eV.", "The transition across r²SCAN+U+rVV10's least direct gap, at Γ, is weak: its Kane energy 2|p|²/m is 0.39 eV, as a mean over polarisations (0.58 across c and 0.00 along c). That is summed over the 2 transitions within about 0.03 eV of the lowest. The first transition at that point whose mean Kane energy is 1 eV or more lies 0.65 eV higher.", "Some polarisation reaches 1 per μm at 5.11 eV, and at 5.61 eV all of them do, a spread of 0.50 eV. By axis, it is first reached at 5.11 eV across c and 5.59 eV along c. In between, the strongest absorption falls back to 0.09 per μm, at 5.55 eV.", "Up to 12 eV, the mean ε₂, smoothed by 0.1 eV, has peaks of 3.9 at 6.5 eV and 4.2 at 8.5 eV.", "The remaining notes are on the crystal's structure and ground state.", "The magnetic order is undecided, since the lowest states are too close to rank with confidence.", "The gap depends on the order: in r²SCAN+U+rVV10 and on the same k-points, another state, with opposed spins and no net moment, has a gap that is 0.11 eV wider."]}, "run_times": {"this_property": ["Our DFT code, HSE06 single point with band energies (9 atoms, 3×3×3 k-mesh, bands at 7 k-points, spin-polarised): 5.0 min on 16 vCPUs (Intel Xeon).", "Our DFT code, r²SCAN+U+rVV10 single point with independent-particle optics (9 atoms, 192 k-points, 109 bands, k·p interpolation between the k-points, spin-polarised): 1.7 min on 16 vCPUs (Intel Xeon).", "Our DFT code, r²SCAN+U+rVV10 single point with independent-particle optics (9 atoms, 192 k-points, 1 k-point for the optics, 37 empty bands, spin-polarised): 30 s on 16 vCPUs (AMD EPYC).", "Together these used 1.9 vCPU-hours."]}}